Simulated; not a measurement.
{"formula": "Ca3Cu3Ga8", "space_group": "C2/m", "property": "plasma frequency and Fermi velocity", "method": {"name": "r²SCAN", "program": "The DFT code and BoltzTraP2 26.3.1", "known_error": "In our tests on 28 metals, its plasma frequencies missed the measured ones by 13% in the median and were mostly too high, most of all in the magnets Fe and FeSn, at 1.7 and 2.6 times the measured."}, "notes": ["BoltzTraP2 interpolated the bands from 1840 irreducible k-points. The sums over the Fermi surface are at 300 K, without spin–orbit coupling. The plasma frequency is Drude's, unscreened. All electrons are taken to have one mean free path λ, which isn't calculated. Correlations that make electrons heavier are left out."], "structure": {"cell": {"a": 15.639, "b": 4.244, "c": 9.378, "beta": 126.39}, "sites": [["Ca", "2a", 0, 0, 0], ["Ca", "4i", 0.295, 0, 0.2926], ["Cu", "2c", 0, 0, 0.5], ["Cu", "4i", 0.3465, 0, 0.9891], ["Ga", "4i", 0.1406, 0, 0.4268], ["Ga", "4i", 0.1482, 0, 0.8728], ["Ga", "4i", 0.344, 0, 0.7206], ["Ga", "4i", 0.4962, 0, 0.3128]], "relaxed_in": "r²SCAN", "starting_structure": "a calculated one from the Alexandria database"}, "values": {"plasma_frequency_eV": 4.29, "rms_fermi_velocity_1e5_m_per_s": 6.7, "resistivity_times_mean_free_path_1e-16_ohm_m2": 18.6, "lowest_plasma_frequency_eV": 3.69, "highest_plasma_frequency_eV": 5.13, "resistivity_times_mean_free_path_along_best_axis_1e-16_ohm_m2": 13.5, "resistivity_times_mean_free_path_along_worst_axis_1e-16_ohm_m2": 24.5}, "ground_state": {"method": "r²SCAN", "program": "dft", "energy_above_hull_meV_per_atom": 61, "magnetic_order": "none"}, "notes_on_the_results": {"notes": ["The plasma frequency is 5.13 eV along b, 3.91 at 23° from the normal to the ab plane and 3.69 at 3° from [10−1], with a root mean square of 4.29. On their own k-mesh, these sums have 0.28 states per eV and atom at the Fermi level.", "The resistivity times λ is 13.5 × 10⁻¹⁶ Ω m² along b, 21.6 at 16° from the normal to the ab plane and 24.5 at 16° from a, with a harmonic mean of 18.6.", "The remaining notes are on the crystal's structure and ground state.", "Another structure of this formula, one from Alexandria in space group Immm, lies 39 meV per atom below the crystal."]}, "run_times": {"this_property": ["r²SCAN single point with band energies, 8 runs (14 atoms, 225 k-points): from 18 s (bands at 85 k-points) to 68 s (bands at 920 k-points) on 16 vCPUs (Intel Xeon), summing to 6.2 min.", "BoltzTraP2, band interpolation and Boltzmann transport, 4 runs (14 atoms, 7 bands): from 5 s (85 irreducible k-points) to 27 s (1,840 irreducible k-points) on 4 vCPUs (AMD EPYC), summing to 48 s.", "Together these used 1.7 vCPU-hours."]}}